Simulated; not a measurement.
{"property": "capture of carriers at a defect's level", "host": "β-Si₃N₄", "formula": "Si3N4", "space_group": "P6_3/m", "defect": "Si on a site of N next to a vacancy of N", "symbol": "Si_N–v_N", "level": "(+2/+1)", "lies_on": "site 1 of N's 2 kinds (3 Si at a mean 1.73 Å in the crystal) and site 2 of N's 2 kinds (3 Si at a mean 1.74 Å in the crystal)", "method": "Every value is calculated by DFT, and not measured, in our plane-wave PAW DFT code. Each is under its method's name: the screened hybrid HSE06; DD-r²SCAN, which is r²SCAN with a share of 1/ε∞ = 0.248 of unscreened exact exchange; the middle-range hybrid HISS; or plain r²SCAN, whose gap is too narrow. The cell has 168 sites, on r²SCAN's lattice, with one mean-value k-point and smooth cutoffs centred on 480 eV (HSE06 and HISS) and 510 eV (DD-r²SCAN and r²SCAN). Each charge's start came from a search of many sites, shapes and spins in r²SCAN and HSE06, on an earlier build. HSE06 relaxed those starts. To find two states that a downhill path joins, one charge's structure is then given the other charge and relaxed. Each method relaxed both states at those spins, and followed each along the line through the minima, with closed shells kept unpolarised. Lower electronic states were searched for at both minima's structures, and not at the other points. The points take a looser SCF tolerance than the default, which moved a test's energy by under 0.2 meV. Where the carrier leaves its orbital on the defect, the difference of the two curves is extended as a straight line. Levels have Kumagai and Oba's correction (Phys. Rev. B 89, 195205), and count from that method's own band edges. The ions beyond the cell are added, as a second vibration that a point charge displaces, to the relaxation energies, Huang–Rhys factors, light, barriers and cross-sections. Cross-sections follow Alkauskas, Yan and Van de Walle (Phys. Rev. B 90, 075202), on each method's anharmonic curves. All take HSE06's electron–phonon coupling with the bands within 26 meV of the edge, uncorrected for the cell's charge, and a point charge's Sommerfeld factor at HSE06's harmonic mean mass. That analysis is by our own code. There is no spin–orbit coupling, dispersion term, vibrational entropy or narrowing of the gap by vibrations.", "lab_check": {"result": "This kind missed most of the marks that were set before it was compared with measurements. Only its levels passed. The figures are HSE06's, mostly for Si, Ge and GaN, and no gate oxide or silicon nitride was checked.", "levels": "Passed in HSE06 and DD-r²SCAN, and missed in the other two. 55 of 57 were found, and missed by 0.13 eV on average (10% of the gap), and by up to 0.67. DD-r²SCAN's missed by 0.13, HISS's by 0.18 and r²SCAN's by 0.28. Differences within a host missed by 0.14 eV, which is 90% of their mean size, though those over 0.2 eV had the right sign in 93% of pairs. The only three in oxides (Ga₂O₃ and ZnO) were all about 0.4 eV too shallow (34 to 71% of their depth). HSE06's gaps of GaN and AlN are 8% too narrow, and the other hybrids' 5 to 16% too wide. Oxides' gaps may be further off.", "relaxation_energies": "Missed. 20 were too large by 0.17 eV on average (53% of the measured mean), as an offset and not a factor, and the other hybrids' were larger still. In GaN about 0.07 eV of that comes from how the measured ones are defined. Changes within a host were good to 28%, and those over 0.1 eV had the right sign in 96% of pairs. Ten phonon energies were 37% too low, largely as they leave out the ions beyond the cell.", "light": "Missed. All 16 energies were too low, by 0.45 eV on average (17%; DD-r²SCAN's missed by 12% and HISS's by 11%) and by up to 1.3 in ZnO, though changes over 0.2 eV within a host all had the right sign. Ten widths in GaN were within 11% on average, but their order was unreliable.", "cross_sections": "Missed badly. 30 of 44 got a value. The 16 that release under three times their relaxation energy were off by a median factor of 10, and by up to 10⁵. The other 14 were off by a median factor of about 6,000, and by up to 10¹⁰ or more, nearly all too low, as were all 7 at attractive centres.", "barriers": "Missed. The cross-sections' own had a value for only 11, which missed by 0.02 eV on average, or as much as their size. Of the 16 classical barriers on the curves, 8 were under 0.1 eV, and the rest were 0.12 to 2.3 eV. So a high barrier or a small cross-section here doesn't show that the real capture is slow."}, "known_error": "A random sample, of 69 levels of 25 defects, was repeated in HSE06 in a cell about twice as large, at one k-point. In gaps over 2 eV the levels moved by 0.3% of the gap on average, the relaxation energies by 1.5% of their mean and the barriers by 5% of theirs. In narrower gaps those were 1.3%, 7% and 27%, the last mostly in a few cases. Cross-sections typically moved under twofold, but at worst by over 10⁵ (in Ge). By the later, fuller set of those repeats, about one in nine distances between the minima, and one in seven Huang–Rhys factors, moved by 10% or more. Searching 26 crossings in all coordinates changed their barriers by about 20% of their mean, and lowered 5 by over 0.1 eV. In a small cell, VASP's HSE06 repeated 172 sums of the two relaxation energies to 0.3% of their mean in the wider gaps, and to 0.5% in the narrower. In one more it ended in another electronic state, and was 55% higher. A barrier that rests on an extended curve is rough. Searching 61 defects again, with three times the random moves, found a lower state at 7 of their 183 stable charges (4%).", "definitions": "Q is the mass-weighted distance along the straight line from the higher charge's minimum (x = 0) to the lower's (x = 1). A charge's relaxation energy is its energy at the other's structure above its own minimum. Its phonon energy is from the cell's curvature along Q about that minimum, and its Huang–Rhys factor counts the phonons in its relaxation. A barrier on the curves is the least classical energy at which the two states meet, with the carrier at its band's edge. Tunnelling or a crossing off the line can make a real activation energy far lower, and a repulsive centre's field adds to it. Marcus's is (released − λ)²/4λ, for the mean relaxation energy λ, where the two are within twofold. A capture is inverted if it releases more than the final charge's relaxation energy. Light's energies are vertical ones, between the level and that band's edge. They're given where they lie in the gap and both charges keep the carrier on the defect, and don't show that it glows. A width is at half height, for a Gaussian. It takes one vibration along the line for all those in the cell, and so is narrower than they would give wherever soft and stiff ones both take part. A cross-section is for direct capture by many phonons alone, into one final structure, and is the coefficient over √(3kT/m), with the density-of-states mass. It leaves out capture through excited or hydrogen-like states, other vibrations, Auger capture and light, so a real one can be far larger. The carrier is taken to be in its band, though many oxides trap holes by themselves. A host's atom between the sites, with an empty site beside it, has sometimes just swung aside by about 1 Å, with its bonds whole. A small v is a vacancy.", "notes_with_values_in_HSE06_unless_they_name_another_method": ["Some of these results are doubtful; see the notes after them."], "band_gap_eV": {"HSE06": 5.77, "DD-r²SCAN": 6.95, "HISS": 6.62, "r²SCAN": 4.99}, "level_above_valence_band_eV": {"HSE06": 2.82, "DD-r²SCAN": 3.33, "HISS": 3.38, "r²SCAN": 2.15}, "distance_between_the_minima_u½Å": {"HSE06": 2.11, "DD-r²SCAN": 2.07, "HISS": 2.06, "r²SCAN": 2.1}, "longest_move_of_an_atom_Å": {"HSE06": 0.24, "DD-r²SCAN": 0.23, "HISS": 0.23, "r²SCAN": 0.24}, "part_of_each_relaxation_energy_from_ions_beyond_the_cell_eV": 0.21, "states": [{"charge": 2, "net_spin_μB": 0, "structure_in_HSE06": "One Si lies 0.58 Å from a 3-fold site of N, with 1 N at 1.91 Å and 3 Si at 2.18 to 2.19 Å. A 3-fold site of N is empty, 2.55 Å from the Si. Of the host's other atoms, these have drawn together: Si–N from 3.11 to 1.93 Å.", "relaxation_energy_eV": {"HSE06": 0.94, "DD-r²SCAN": 0.97, "HISS": 1.0, "r²SCAN": 0.92}, "phonon_energy_meV": {"HSE06": 38, "DD-r²SCAN": 39, "HISS": 40, "r²SCAN": 37}, "Huang_Rhys_factor": {"HSE06": 21.0, "DD-r²SCAN": 21.0, "HISS": 21.0, "r²SCAN": 21.0}}, {"charge": 1, "net_spin_μB": 1, "structure_in_HSE06": "One Si lies 0.65 Å from a 3-fold site of N, with 1 N at 1.93 Å and 3 Si at 2.20 to 2.25 Å. A 3-fold site of N is empty, 2.38 Å from the Si. Of the host's other atoms, these have drawn together: Si–N from 3.11 to 2.00 Å.", "relaxation_energy_eV": {"HSE06": 0.95, "DD-r²SCAN": 0.99, "HISS": 1.01, "r²SCAN": 0.93}, "phonon_energy_meV": {"HSE06": 38, "DD-r²SCAN": 40, "HISS": 41, "r²SCAN": 38}, "Huang_Rhys_factor": {"HSE06": 21.0, "DD-r²SCAN": 21.0, "HISS": 21.0, "r²SCAN": 20.0}}], "electron_capture": {"reaction": "Si_N–v_N(+2) + e⁻ → Si_N–v_N(+1)", "centre": "attractive", "energy_released_eV": {"HSE06": 2.94, "DD-r²SCAN": 3.62, "HISS": 3.24, "r²SCAN": 2.83}, "barrier_rests_on_an_extended_curve_in": "HSE06, DD-r²SCAN, HISS and r²SCAN", "barrier_on_the_curves_eV": {"HSE06": "1.1 to 2.0, by where the extension begins", "DD-r²SCAN": "1.8 to over 2.5, by where the extension begins", "HISS": "1.3 to 2.2, by where the extension begins", "r²SCAN": "1.0 to 2.0, by where the extension begins"}, "Marcus's_barrier_eV": {"HSE06": 1.06, "DD-r²SCAN": 1.77, "HISS": 1.25, "r²SCAN": 0.99}, "emitted_light_eV": {"HSE06": 2.0, "DD-r²SCAN": 2.63, "HISS": 2.23, "r²SCAN": 1.91}, "its_width_at_0_K_eV": {"HSE06": 0.53, "DD-r²SCAN": 0.55, "HISS": 0.55, "r²SCAN": 0.53}, "absorbed_light_that_frees_the_carrier_eV": {"HSE06": 3.88, "DD-r²SCAN": 4.59, "HISS": 4.24, "r²SCAN": 3.75}, "no_cross_section": "The curves give none."}, "hole_capture": {"reaction": "Si_N–v_N(+1) + h⁺ → Si_N–v_N(+2)", "centre": "repulsive", "energy_released_eV": {"HSE06": 2.82, "DD-r²SCAN": 3.33, "HISS": 3.38, "r²SCAN": 2.15}, "Marcus's_barrier_eV": {"HSE06": 0.94, "DD-r²SCAN": 1.41, "HISS": 1.41, "r²SCAN": 0.41}, "emitted_light_eV": {"HSE06": 1.88, "DD-r²SCAN": 2.36, "HISS": 2.39, "r²SCAN": 1.24}, "its_width_at_0_K_eV": {"HSE06": 0.54, "DD-r²SCAN": 0.55, "HISS": 0.56, "r²SCAN": 0.53}, "absorbed_light_that_frees_the_carrier_eV": {"HSE06": 3.77, "DD-r²SCAN": 4.32, "HISS": 4.39, "r²SCAN": 3.08}, "direct_multiphonon_cross_section_at_300_K_cm²": {"HSE06": "under 1e-24", "DD-r²SCAN": "under 1e-24", "HISS": "under 1e-24", "r²SCAN": 2.2e-23}, "in_HSE06": {"coupling_eV_per_u½Å": 0.0071, "coupling_taken_at": "Si_N–v_N(+2)", "Sommerfeld_factor_at_300_K": 0.00019}}, "agreement_between_methods": {"the_level_lies": {"in the gap's lower half": "HSE06, DD-r²SCAN and r²SCAN", "in the gap's upper half": "HISS"}, "the_electron's_capture_is": {"inverted": "HSE06, DD-r²SCAN, HISS and r²SCAN"}, "the_hole's_capture_is": {"inverted": "HSE06, DD-r²SCAN, HISS and r²SCAN"}, "range_of_λ_among_the_hybrids_as_percent_of_its_mean": 6}, "atoms_in_HSE06": {"orbital_that_takes_the_carrier": "By Löwdin's projections at x = 0.5 and one k-point, which can make like atoms differ, it has 42% on Si2 (mostly p) and 28% on Si3 (mostly p), and 3% on the half of the atoms that is furthest from the defect.", "bonds_and_near_distances_that_change_most_Å_from_+2_to_+1": ["Si6–Si2 3.585 → 3.354", "Si6–Si3 3.715 → 3.602", "Si6–N5 1.934 → 2.004", "Si2–Si1 2.184 → 2.250", "Si2–Si3 2.582 → 2.641", "Si3–N1 1.917 → 1.976", "Si2–N3 1.718 → 1.776", "Si2–N2 1.746 → 1.792", "Si7–N1 1.867 → 1.826"], "shortest_distances_between_a_vacancy's_neighbours_Å": ["Si–Si 2.58 → 2.64 (2.91 in the perfect crystal)", "Si–Si 3.59 → 3.35 (3.05 in the perfect crystal)", "Si–Si 3.71 → 3.60 (3.05 in the perfect crystal)"], "columns": "atom | place at x = 0, in Å from the defect's middle | move to x = 1, in Å | moments at x = 0 and 1, in μB", "nearest_atoms": ["Si1 | -1.19 -0.12 -0.44 | 0.16 0.06 0.03 | 0.00 0.00", "Si2 | 0.75 0.79 -0.85 | 0.23 0.05 0.01 | 0.00 0.37", "Si3 | 0.51 0.66 1.72 | 0.05 -0.06 0.04 | 0.00 0.23", "N1 | -1.23 -0.11 1.47 | -0.04 0.00 0.04 | 0.00 0.04", "Si4 | -1.43 -2.21 -0.99 | 0.00 0.07 0.01 | 0.00 0.00", "Si5 | -2.92 1.11 -1.00 | 0.08 -0.03 0.01 | 0.00 0.00", "Si6 | 3.57 -1.02 0.44 | -0.07 0.04 -0.01 | 0.00 0.02", "N2 | 1.33 0.21 -2.39 | 0.01 0.00 -0.08 | 0.00 0.05", "N3 | 0.31 2.44 -1.00 | -0.07 0.00 -0.02 | 0.00 0.04", "N4 | 3.67 -0.12 -1.00 | 0.07 -0.06 -0.06 | 0.00 0.04", "Si7 | -2.69 0.99 1.84 | 0.00 -0.01 0.01 | 0.00 0.01", "N5 | 5.15 -2.13 0.44 | -0.01 0.00 0.00 | 0.00 0.00"]}, "curves_in_HSE06": {"columns": "x | Q in u½Å | the cell's energy in eV above its own minimum, of Si_N–v_N(+2) | of Si_N–v_N(+1). Brackets mark a point that the curve leaves out, as one charge's electrons are changing their state there or before it, and a dash one that wasn't obtained.", "points": ["-1.82 | -3.84 | 2.607 | –", "-1.34 | -2.84 | 1.406 | –", "-0.89 | -1.87 | 0.604 | (2.068)", "-0.43 | -0.92 | 0.142 | (1.382)", "0.00 | 0.00 | 0.000 | 0.741", "0.25 | 0.53 | 0.047 | 0.428", "0.50 | 1.06 | 0.186 | 0.193", "0.75 | 1.59 | 0.416 | 0.049", "1.00 | 2.11 | 0.735 | 0.000", "1.42 | 3.01 | 1.467 | 0.142", "1.87 | 3.95 | 2.479 | 0.595", "2.34 | 4.95 | 3.770 | 1.380", "2.87 | 6.07 | (5.402) | 2.558"]}, "repeats": {"HSE06_in_84_sites_at_one_k_point": {"level_above_valence_band_eV": 2.95, "distance_u½Å": 2.28, "relaxation_energies_eV": [0.99, 0.97], "barriers_eV": {"hole": 1.24}, "sum_of_that_cell's_own_two_relaxation_energies_at_those_structures_eV": {"HSE06 in our DFT code": 1.449, "HSE06 in VASP 6.6.1, at 600 eV": 1.455}}}, "host_crystal": {"primitive_cell_Å": ["0.0000 0.0000 -2.9061", "3.8027 -6.5865 0.0000", "-7.6055 0.0000 0.0000"], "supercell_matrix": [[0, 2, 1], [0, 1, -1], [-4, -1, 0]], "nearest_image_Å": 13.2, "means_over_directions_in_r²SCAN": {"optical_permittivity": 4.02, "static_permittivity": 7.75, "mean_longitudinal_optical_phonon_meV": 130}, "masses_of_one_band_and_valley_in_HSE06": {"electron": {"density_of_states": 0.71, "harmonic_mean": 0.47}, "hole": {"density_of_states": 1.0, "harmonic_mean": 0.96}}}, "notes_on_the_results": {"notes_with_values_in_HSE06_unless_they_name_another_method": ["The level between the two charges' lowest states is at 1.73 eV from the valence band's edge.", "In HSE06, DD-r²SCAN, HISS and r²SCAN the range of the electron's barrier includes an extension from a point at which two orbitals seem to mix, which tends to be too high."]}, "run_times": ["HSE06 relaxation and search for lower electronic states in our DFT code, 4 runs (167 atoms): 16 to 22 s each on one H200.", "HSE06 in our DFT code: both charges' relaxations, the points of both curves, and the searches for lower electronic states, 2 runs (83 to 167 atoms): 63 to 123 s each on one H200.", "HSE06 relaxation of the perfect supercell, and band edges in the primitive cell, in our DFT code, 2 runs (84 to 168 atoms): 14 to 27 s each on one H200.", "HSE06 electron–phonon couplings with the band edges in our DFT code (167 atoms): 83 s on one H200.", "DD-r²SCAN in our DFT code: both charges' relaxations, the points of both curves, and the searches for lower electronic states (167 atoms): 149 s on one H200.", "DD-r²SCAN relaxation of the perfect supercell, and band edges in the primitive cell, in our DFT code (168 atoms): 17 s on one H200.", "HISS in our DFT code: both charges' relaxations, the points of both curves, and the searches for lower electronic states (167 atoms): 210 s on one H200.", "HISS relaxation of the perfect supercell, and band edges in the primitive cell, in our DFT code (168 atoms): 37 s on one H200.", "r²SCAN in our DFT code: both charges' relaxations, the points of both curves, and the searches for lower electronic states (167 atoms): 274 s on 32 vCPUs (AMD EPYC).", "r²SCAN relaxation of the perfect supercell, and band edges in the primitive cell, in our DFT code (168 atoms): 12 s on 32 vCPUs (AMD EPYC)."]}